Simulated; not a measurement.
{"formula": "MnZr5N6", "space_group": "C2/m", "property": "Bader charges", "method": {"name": "r²SCAN, with Bader's analysis of the density", "program": "our DFT code", "known_error": "In our tests on over 100 crystals, our DFT code's and VASP's mean charges of an element differed by 0.01 e in the median, and by about 0.3 e at most, in perchlorates, where our DFT code's match a calculation with all the electrons."}, "notes": ["A Bader charge is not an oxidation state: in a salt it's usually smaller, and in an alloy it also counts how the atoms share the space.", "Our own script averages the atoms' charges, and gives any maximum of the density on a bond between two like atoms of a non-metal or metalloid to those atoms.", "Electrons between the atoms, as in an electride, count as an atom's unless the density has a maximum there.", "The remaining notes are on the crystal's structure and ground state.", "r²SCAN can give a metal moments that are too large, or that the real one lacks, and can choose the wrong order."], "structure": {"cell": {"a": 5.591, "b": 9.693, "c": 5.587, "beta": 109.53}, "sites": [["Mn", "2a", 0, 0, 0], ["Zr", "2d", 0, 0.5, 0.5], ["Zr", "4g", 0, 0.3342, 0], ["Zr", "4h", 0, 0.1617, 0.5], ["N", "4i", 0.2513, 0, 0.7523], ["N", "8j", 0.2477, 0.332, 0.746]], "relaxed_in": "r²SCAN", "starting_structure": "a calculated one from the Alexandria database"}, "values": {"mean_charges_e": {"Mn": 1.28, "Zr": 2.06, "N": -1.93}, "mean_basin_volumes_Å3": {"Mn": 9.7, "Zr": 11.3, "N": 12.8}}, "ground_state": {"method": "r²SCAN", "program": "our DFT code", "energy_above_hull_meV_per_atom": 18, "magnetic_order": "antiferromagnetic"}, "run_times": {"this_property": ["Our DFT code, r²SCAN single point with Bader charges (48 atoms, 192 k-points, spin-polarised): 67 s on 16 vCPUs (AMD EPYC)."]}}